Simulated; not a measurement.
{"formula": "AuGaTe", "space_group": "P2_1/c", "property": "infrared spectrum", "method": {"name": "r²SCAN+rVV10, from the harmonic vibrations at Γ and the Born charges, with the response to a field in r²SCAN", "program": "dft", "known_error": "In our tests of r²SCAN on 200 measured infrared and Raman lines of 41 crystals, half of the frequencies were within 1.6% and nine in ten within 7%, soft ones worst, but no intensity was compared with a measurement."}, "notes": ["By symmetry, the optical modes are 9Ag + 9Bg, seen in Raman spectra alone; and 8Au + 7Bu, seen in infrared spectra alone.", "Only a few kinds of bond are examined in naming a mode's motion, so it may also stretch others.", "The lines are at their harmonic, transverse frequencies. Stability away from Γ wasn't calculated. Intensities are areas, averaged over directions and for a mole of the formula as it's written. A relative one has the largest as 100, and is null where symmetry forbids the line. Brackets give the direction of the field that is absorbed. Only the main shares of the kinetic energy are given.", "The values leave out spin–orbit coupling.", "The remaining notes are on the crystal's structure and ground state.", "Without spin–orbit coupling, a narrow gap in r²SCAN+rVV10 of a compound of Sb, Te, Hg or Tl can be too wide as well as too narrow."], "caution": "Some of these results are doubtful; see the notes after them.", "structure": {"cell": {"a": 6.75, "b": 6.588, "c": 7.493, "beta": 115.87}, "sites": [["Au", "4e", 0.2329, 0.238, 0.2467], ["Ga", "4e", 0.1192, 0.6064, 0.7965], ["Te", "4e", 0.3535, 0.6201, 0.1992]], "relaxed_in": "r²SCAN+rVV10", "starting_structure": "a calculated one from the Alexandria database"}, "values": {"infrared_active_lines": 15, "strongest_line_cm-1": 186, "its_intensity_km_per_mol": 114, "total_intensity_km_per_mol": 536, "highest_polar_longitudinal_frequency_cm-1": 251, "lines": [{"frequency_cm-1": 25, "symmetry": "Ag", "relative_intensity": null, "raman_active": true, "kinetic_energy": "Au 59%, Te 27%"}, {"frequency_cm-1": 26, "symmetry": "Bg", "relative_intensity": null, "raman_active": true, "kinetic_energy": "Au 65%, Te 22%"}, {"frequency_cm-1": 51, "symmetry": "Au (∥ b)", "relative_intensity": 9, "raman_active": false, "kinetic_energy": "Au 95%"}, {"frequency_cm-1": 52, "symmetry": "Bg", "relative_intensity": null, "raman_active": true, "kinetic_energy": "Au 57%, Ga 24%, Te 19%"}, {"frequency_cm-1": 57, "symmetry": "Ag", "relative_intensity": null, "raman_active": true, "kinetic_energy": "Au 53%, Te 29%, Ga 18%"}, {"frequency_cm-1": 70, "symmetry": "Ag", "relative_intensity": null, "raman_active": true, "kinetic_energy": "Au 44%, Te 33%, Ga 23%"}, {"frequency_cm-1": 75, "symmetry": "Bg", "relative_intensity": null, "raman_active": true, "kinetic_energy": "Au 50%, Te 27%, Ga 23%"}, {"frequency_cm-1": 75, "symmetry": "Bu (⊥ b)", "relative_intensity": 5, "raman_active": false, "kinetic_energy": "Au 62%, Te 22%, Ga 15%"}, {"frequency_cm-1": 76, "symmetry": "Au (∥ b)", "relative_intensity": 0, "raman_active": false, "kinetic_energy": "Te 67%, Ga 30%"}, {"frequency_cm-1": 78, "symmetry": "Bg", "relative_intensity": null, "raman_active": true, "kinetic_energy": "Te 44%, Au 33%, Ga 23%"}, {"frequency_cm-1": 78, "symmetry": "Ag", "relative_intensity": null, "raman_active": true, "kinetic_energy": "Au 49%, Te 29%, Ga 22%"}, {"frequency_cm-1": 86, "symmetry": "Au (∥ b)", "relative_intensity": 5, "raman_active": false, "kinetic_energy": "Au 60%, Te 20%, Ga 20%"}, {"frequency_cm-1": 88, "symmetry": "Bu (⊥ b)", "relative_intensity": 13, "raman_active": false, "kinetic_energy": "Au 43%, Ga 29%, Te 28%"}, {"frequency_cm-1": 137, "symmetry": "Ag", "relative_intensity": null, "raman_active": true, "kinetic_energy": "Te 50%, Au 35%", "motion": "stretches Au–Te and Ga–Te"}, {"frequency_cm-1": 138, "symmetry": "Bu (⊥ b)", "relative_intensity": 43, "raman_active": false, "kinetic_energy": "Te 49%, Ga 30%, Au 21%", "motion": "stretches Ga–Te"}, {"frequency_cm-1": 140, "symmetry": "Au (∥ b)", "relative_intensity": 0, "raman_active": false, "kinetic_energy": "Te 50%, Au 42%"}, {"frequency_cm-1": 142, "symmetry": "Bg", "relative_intensity": null, "raman_active": true, "kinetic_energy": "Te 47%, Au 46%", "motion": "stretches Au–Te"}, {"frequency_cm-1": 143, "symmetry": "Ag", "relative_intensity": null, "raman_active": true, "kinetic_energy": "Te 67%, Au 19%", "motion": "stretches Au–Te"}, {"frequency_cm-1": 145, "symmetry": "Au (∥ b)", "relative_intensity": 55, "raman_active": false, "kinetic_energy": "Te 75%", "motion": "stretches Au–Te"}, {"frequency_cm-1": 148, "symmetry": "Bu (⊥ b)", "relative_intensity": 27, "raman_active": false, "kinetic_energy": "Te 44%, Au 35%, Ga 21%", "motion": "stretches Au–Te"}, {"frequency_cm-1": 163, "symmetry": "Bg", "relative_intensity": null, "raman_active": true, "kinetic_energy": "Te 71%, Au 15%", "motion": "stretches Au–Te"}, {"frequency_cm-1": 163, "symmetry": "Ag", "relative_intensity": null, "raman_active": true, "kinetic_energy": "Ga 46%, Te 44%", "motion": "stretches Ga–Te"}, {"frequency_cm-1": 168, "symmetry": "Bg", "relative_intensity": null, "raman_active": true, "kinetic_energy": "Ga 45%, Te 39%, Au 16%", "motion": "stretches Ga–Te"}, {"frequency_cm-1": 169, "symmetry": "Au (∥ b)", "relative_intensity": 6, "raman_active": false, "kinetic_energy": "Ga 66%, Te 33%", "motion": "stretches Ga–Te"}, {"frequency_cm-1": 172, "symmetry": "Bu (⊥ b)", "relative_intensity": 47, "raman_active": false, "kinetic_energy": "Te 66%, Au 18%, Ga 17%", "motion": "stretches Au–Te"}, {"frequency_cm-1": 176, "symmetry": "Au (∥ b)", "relative_intensity": 89, "raman_active": false, "kinetic_energy": "Ga 70%, Te 19%", "motion": "stretches Ga–Te"}, {"frequency_cm-1": 179, "symmetry": "Ag", "relative_intensity": null, "raman_active": true, "kinetic_energy": "Ga 71%, Te 19%", "motion": "stretches Ga–Te"}, {"frequency_cm-1": 184, "symmetry": "Bg", "relative_intensity": null, "raman_active": true, "kinetic_energy": "Ga 65%, Te 32%", "motion": "stretches Ga–Te"}, {"frequency_cm-1": 186, "symmetry": "Bu (⊥ b)", "relative_intensity": 100, "raman_active": false, "kinetic_energy": "Ga 68%, Te 26%", "motion": "stretches Ga–Te"}, {"frequency_cm-1": 231, "symmetry": "Au (∥ b)", "relative_intensity": 28, "raman_active": false, "kinetic_energy": "Ga 76%, Au 22%"}, {"frequency_cm-1": 231, "symmetry": "Ag", "relative_intensity": null, "raman_active": true, "kinetic_energy": "Ga 76%, Au 22%"}, {"frequency_cm-1": 246, "symmetry": "Bg", "relative_intensity": null, "raman_active": true, "kinetic_energy": "Ga 84%, Au 16%"}, {"frequency_cm-1": 247, "symmetry": "Bu (⊥ b)", "relative_intensity": 44, "raman_active": false, "kinetic_energy": "Ga 85%"}]}, "ground_state": {"method": "r²SCAN+rVV10", "program": "dft", "energy_above_hull_meV_per_atom": 34, "magnetic_order": "none"}, "notes_on_the_results": {"notes": ["The second strongest line, at 176 cm⁻¹, is 89% as strong as the strongest, so a small error could make them change places.", "The Born charges, as means over directions and each element's atoms, are −0.75 for Au, 2.98 for Ga and −2.23 for Te. A line's dipole needn't follow from the mean Born charges, since their principal values run from −1.44 to −0.27 for Au, from 2.26 to 3.90 for Ga and from −3.37 to −1.42 for Te."]}, "run_times": {"this_property": ["r²SCAN+rVV10 finite-difference Γ-point phonons with their ground state (12 atoms, 120 k-points): 2.4 min on 16 vCPUs (AMD EPYC).", "r²SCAN DFPT permittivity and Born charges with their ground state (12 atoms, 120 k-points, 400-point k-mesh for the density and further k-points of its own for the field's response): 2.0 min on 16 vCPUs (AMD EPYC).", "Together these used 70 vCPU-minutes."]}}